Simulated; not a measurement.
{"formula": "ZrMo3Fe8", "space_group": "P3m1", "property": "plasma frequency and Fermi velocity", "method": {"name": "r²SCAN", "program": "The DFT code and BoltzTraP2 26.3.1", "known_error": "In our tests on 28 metals, its plasma frequencies missed the measured ones by 13% in the median and were mostly too high, most of all in the magnets Fe and FeSn, at 1.7 and 2.6 times the measured."}, "notes": ["BoltzTraP2 interpolated the bands from 348 irreducible k-points. The sums over the Fermi surface are at 300 K, without spin–orbit coupling. The plasma frequency is Drude's, unscreened. All electrons are taken to have one mean free path λ, which isn't calculated. Correlations that make electrons heavier are left out.", "These are the figures of the magnetic order that is given, and can change much with that order.", "The remaining notes are on the crystal's structure and ground state.", "r²SCAN puts the magnetic metals Cr, Fe and Co too low in energy beside many of their compounds, so one that has been made can seem unstable, most of all where that element is among its competing phases.", "r²SCAN can give a metal moments that are too large, or that the real one lacks, and can choose the wrong order."], "structure": {"cell": {"a": 4.863, "c": 7.936}, "sites": [["Zr", "1a", 0, 0, 0], ["Mo", "1a", 0, 0, 0.3901], ["Mo", "1b", "1/3", "2/3", 0.4982], ["Mo", "1b", "1/3", "2/3", 0.8667], ["Fe", "1c", "2/3", "1/3", 0.4378], ["Fe", "1c", "2/3", "1/3", 0.9363], ["Fe", "3d", 0.4976, 0.5024, 0.1924], ["Fe", "3d", 0.8351, 0.1649, 0.6848]], "relaxed_in": "r²SCAN", "starting_structure": "a calculated one from the Alexandria database"}, "values": {"plasma_frequency_eV": 2.34, "rms_fermi_velocity_1e5_m_per_s": 2.17, "resistivity_times_mean_free_path_1e-16_ohm_m2": 21.2, "spin_polarisation_of_current_percent": -29}, "ground_state": {"method": "r²SCAN", "program": "dft", "energy_above_hull_meV_per_atom": 136, "magnetic_order": "ferromagnetic"}, "notes_on_the_results": {"notes": ["The resistivity times λ is 21.5 × 10⁻¹⁶ Ω m² in the ab plane and 20.5 along c, with a harmonic mean of 21.2.", "The mean plasma frequency is 1.39 eV for the majority spin and 1.88 eV for the minority spin, which add in squares. In these sums the two spins have 0.34 and 0.26 states per eV and atom, with root-mean-square velocities of 1.71 and 2.65 × 10⁵ m/s. With one relaxation time, the current's spin polarisation is 29%, in favour of the minority spin."]}, "run_times": {"this_property": ["r²SCAN single point with band energies, 5 runs (12 atoms, 800 k-points, spin-polarised): from 55 s (bands at 173 k-points) to 2.4 min (bands at 320 k-points) on 16 vCPUs, summing to 7.2 min.", "BoltzTraP2, band interpolation and Boltzmann transport, 3 runs (12 atoms, 16 bands): from 5 s (54 irreducible k-points) to 5 s (348 irreducible k-points) on 4 vCPUs (AMD EPYC), summing to 15 s.", "Together these used 1.9 vCPU-hours."]}}